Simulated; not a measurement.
{"film": "amorphous In–Zn oxide (In:Zn = 1:5)", "defect": "an oxygen vacancy", "method": "Plane-wave PAW DFT in VASP 6.6.1, with the potentials In_d, Ga_d_GW, Zn, O and H, at 450 eV, in a periodic amorphous cell of about 72 metal atoms, made self-consistent at the one k-point (¼, ¼, ¼). Each run begins with a rough one in PBEsol, which in a charged cell gives a BRMIX warning, as it starts from neutral atoms. Every run is a single point at a structure that r²SCAN relaxed in our DFT code, in a cell that a learned potential had quenched. A defect's structure is a minimum from a search about one site. It needn't be the lowest there, nor its charge the stable one. The cell has one defect for about 100 O, and a uniform background cancels any charge. Its O are matched to the perfect film's by the least movement, which also names any vacant site, and a distance from the defect is from the nearest of that site and its H. r²SCAN and LAK are meta-GGAs, and HSE06 is a screened hybrid. A quadrupole coupling, as NMR sees it, is C_Q = eQV_zz/h, where V_zz is the largest principal value in size of the electric field gradient at the nucleus, with the atoms at rest and no spin. η is that tensor's asymmetry, from 0 to 1, and near 1 the sign of C_Q means little. Q is 2.85783 for ²H, −25.58 for ¹⁷O, 772 for ¹¹⁵In, 107 for ⁷¹Ga and 122 for ⁶⁷Zn, in mb (Pyykkö, Mol. Phys. 116, 1328, 2018), the last good to 8%. The cores are frozen, so their polarisation is left out. The atoms described are any H, any hydroxyl's O, the nearest metal to any H on metal and, where electrons are trapped, the nearby metal or pair of metals whose spheres gain most s electrons in r²SCAN. Beside an H, those must also match the metals that hold the electrons in our DFT code. If that leaves no O or no metal, the most changed one is added, which is that within 4 Å whose 1s level the defect moves most, up or down. In, Ga and Zn count as bonded to O within 2.65, 2.35 and 2.5 Å, and to H within 2.45, 2.2 and 2.25, and H to O within 1.3.", "film's_making": "The film is modelled by 6 cubic, periodic and stoichiometric cells of 150 atoms, with no surface and no hydrogen of their own. A learned potential cooled each from a melt, at 30 K/ps from 1,900 to 700 K, at no pressure. Most compositions were cooled more slowly, but those like this one then tend to crystallise. 2 more of this film's cells were dropped for beginning to crystallise. r²SCAN relaxed the cells to zero pressure, though a cube keeps a shear stress of about 1 GPa, and aged them: it put a vacancy (neutral, and +2) or a proton at each O, or a hydride beside each metal atom, relaxed, undid that and relaxed again, and kept any form that was over 0.04 eV lower with no O–O or metal–metal bond. A wider search can still find lower ones. A sputtered or ALD film isn't made so, and its structure may differ.", "known_errors": "Against PySCF's r²SCAN with all electrons in 11 small molecules, the gradients at In, Ga and Zn were on average 10 to 12% too small with the usual potentials, and 2 to 4% with semicore ones, which free the next s and p shells. With either they were about 4% too small at O, and 3% too large at H. In four cells of amorphous InGaZnO₄, semicore potentials raised In's by 10%, Ga's by 9% and Zn's by 4%. No value here is corrected for that. In five defects' cells with the usual potentials, a cutoff of 600 eV or four k-points moved an element's in r²SCAN by under 1% on average. No larger cell was tried, and no second code has repeated a film.", "lab_check": "Against seven measured couplings of Zn, Ga and O in crystalline oxides and hydroxides, r²SCAN's median miss was 20%, which misses our bar of 15%, LAK's 20% and HSE06's 18%. r²SCAN's were 20 to 26% too small at three Ga, 43% at the one Zn, and up to 17% too large at three O. With semicore potentials, which we tried afterwards, its median miss was 18%. We found none at In or H, or in a film.", "series": "Quadrupole couplings: oxygen vacancies in amorphous In–Zn oxide (In:Zn = 1:5)", "cell": {"name": "cell 1, site 141", "atoms_with_no_defect": "In12 Zn60 O78", "side_Å": 12.31, "film's_density_g/cm³": 5.92}, "charge": "+2", "metals_about_the_vacant_site_in_the_perfect_film": "In3", "atoms_within_4_Å_of_the_defect_or_described_below,_by_their_numbers_in_this_cell,_xyz_in_Å": "the vacant site: 0.00 0.00 0.00; In 2: -1.75 -0.83 0.89; O 140: -0.09 -0.72 2.05; In 7: 1.80 -1.01 1.06; O 115: -2.05 -0.67 -1.12; O 77: 2.29 0.82 0.16; In 10: 1.18 2.53 0.88; Zn 21: 2.03 1.21 -1.73; Zn 19: -0.84 -0.15 -2.93; O 112: 2.18 -2.08 -0.72; O 91: 1.25 -0.03 -2.93; Zn 25: -2.77 1.31 -1.02; O 110: -2.97 0.91 1.01; O 72: 1.30 1.59 2.74; O 102: 1.47 2.99 -1.11; O 127: -0.72 3.32 1.32; Zn 18: 0.01 0.47 3.62; O 132: -0.71 -2.18 -2.95; In 6: 1.49 -2.24 -2.69; O 96: -2.07 1.36 -3.02; O 123: 1.90 -2.94 1.85", "about_this_form": ["The film doesn't go back once this defect is undone, so its changes include a lasting rearrangement."], "nuclei": [{"nucleus": "¹⁷O of atom 132", "is": "the most changed O within 4 Å", "neighbours_(and_how_many_O_each_metal_has)": "Zn at 1.97 Å (4 O), Zn at 2.03 Å (5 O), In at 2.21 Å (6 O), In at 2.22 Å (6 O)", "from_the_defect_Å": 3.74, "in_the_perfect_film": "Zn at 2.01 Å (4 O), Zn at 2.01 Å (4 O), In at 2.16 Å (5 O), In at 2.27 Å (6 O)", "moved_from_there_Å": 0.32, "in_the_perfect_film_in_r²SCAN": {"C_Q_MHz": -2.8, "η": 0.5}, "C_Q_MHz": {"r²SCAN": -2.68, "LAK": -2.52, "HSE06": -2.92}, "η": {"r²SCAN": 0.4, "LAK": 0.4, "HSE06": 0.36}}, {"nucleus": "¹¹⁵In of atom 10", "is": "the most changed metal within 4 Å", "neighbours": "O at 2.06, 2.08, 2.10, 2.16 and 2.18 Å; nearest metal Zn at 2.90 Å", "from_the_defect_Å": 2.93, "in_the_perfect_film": "O at 2.04, 2.09, 2.09, 2.10 and 2.60 Å; nearest metal Zn at 2.92 Å", "moved_from_there_Å": 1.06, "in_the_perfect_film_in_r²SCAN": {"C_Q_MHz": 284, "η": 0.31}, "C_Q_MHz": {"r²SCAN": 315, "LAK": 310, "HSE06": 334}, "η": {"r²SCAN": 0.59, "LAK": 0.61, "HSE06": 0.6}}], "other_atoms_within_4_Å": {"columns": "the atom (and its neighbours), its distance from the defect in Å, C_Q in MHz in the perfect film in r²SCAN, the same here in r²SCAN, LAK and HSE06, and η here in r²SCAN", "rows": ["In 2 (4 O, was 5 O) 2.13 288 -277 -272 -296 0.54", "O 140 (In2Zn, was InZn3) 2.18 2.49 5.26 4.92 5.48 0.15", "In 7 (5 O) 2.32 -165 -238 -235 -253 0.66", "O 115 (In2Zn2) 2.43 3.40 4.25 3.99 4.47 0.61", "O 77 (In2Zn2, was In2Zn3) 2.44 -2.86 -1.12 -1.04 -1.20 0.45", "Zn 21 (4 O) 2.93 -19.2 -21.3 -21.6 -22.4 0.78", "Zn 19 (5 O, was 4 O) 3.05 -25.0 -23.0 -23.5 -23.8 0.88", "O 112 (In2Zn2) 3.10 -2.31 -2.06 -1.80 -2.32 0.38", "O 91 (InZn3) 3.19 -0.78 -0.95 0.87 -1.00 0.89", "Zn 25 (5 O, was 4 O) 3.23 25.3 10.6 10.9 10.7 0.53", "O 110 (InZn3) 3.27 1.94 1.79 1.62 1.90 0.81", "O 72 (InZn3) 3.42 -2.34 -3.09 -2.88 -3.28 0.25", "O 102 (InZn3) 3.51 -1.95 1.71 1.48 1.87 0.44", "O 127 (InZn3) 3.64 -2.72 -1.86 -1.68 -2.04 0.56", "Zn 18 (4 O) 3.65 23.9 22.1 22.4 22.9 0.91", "In 6 (6 O) 3.80 -188 -138 -137 -145 0.53", "O 96 (InZn3) 3.90 -2.45 2.70 2.58 2.81 0.36", "O 123 (InZn2) 3.96 3.78 4.02 3.59 4.25 0.89"]}, "run_times": ["r²SCAN ground state, with core levels and field gradients, in VASP, 2 runs (149 to 150 atoms): 398 to 479 s each on 16 vCPUs (AMD EPYC, Intel Xeon).", "LAK ground state, with core levels and field gradients, in VASP (149 atoms): 627 s on 16 vCPUs (AMD EPYC).", "HSE06 ground state, with core levels and field gradients, in VASP (149 atoms): 2,478 s on 16 vCPUs (AMD EPYC)."]}